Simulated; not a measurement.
{"material": "amorphous Ge₂₃Te₆₆Se₁₁", "nominal_atomic_percent": {"Ge": 23.0, "Se": 11.0, "Te": 66.0}, "how_its_cells_were_made": "A learned potential (a NEP) cooled 6 melts of about 100 atoms (starting temperature 1200 K) at 0.7 K/ps, under 0.3 GPa, and another, PET-MAD, annealed them. VASP, in r²SCAN+rVV10 without spin, then relaxed each glass's atoms and volume at 0 K. The melts were cooled under a load, which was chosen to bring six trial glasses near their measured densities. So fast a quench leaves more disorder than a real glass has, and the composition may really crystallise or unmix.", "cells": 6, "density": {"method": "The volume that VASP's r²SCAN+rVV10 gave after the learned potential's quench.", "known_error": "It was about 4% under the measured density in 32 chalcogenide glasses and films.", "g_per_cm3": 5.26}, "thermal_conductivity": {"method": "Calculated by the harmonic theory of Allen and Feldman, in r²SCAN+rVV10 without spin, by our plane-wave PAW DFT code. That relaxed each cell's atoms again at its volume, to 0.003 eV/Å, and found its force constants by perturbation theory, at 300 eV and Γ. They were interpolated to 4×4×4 wavevectors, with the long-ranged forces of the Born charges. Those forces are left out in cells 1, 2, 5 and 6, and the levels there are smeared by 0.05 eV. A mode's diffusivity sums its couplings to the others by the heat flux, and we gave that sum's delta function a Gaussian's standard deviation of 0.28 to 0.29 meV, which is four spacings of the lower half of the modes. The modes have Bose–Einstein statistics, and the structure is frozen at every temperature. Anharmonicity, the long free paths of sound waves, any electrons' heat and a film's interfaces are left out.", "known_error": "It usually reads low, and it failed its check on changes. For about 35 chalcogenide glasses and films at room temperature, it gave a median of about 0.75 of the measured value, and 0.6 to 1.15 for eight in ten. Most bulk selenides read about 0.7, as did Ge₂Sb₂Te₅, the best-measured film, while one laboratory's films and two Te-rich glasses mostly read high. It followed the changes among bulk Ge–Ga–Se glasses, but among like tellurides it did worse than assuming none. Other temperatures are unchecked, and many such glasses soften or crystallise below 600 K.", "numerical_tests": "In tests on about ten chalcogenide cells, another k-point moved the value at 300 K by up to 4%, and the recommended 500 eV by about 1% at most. Leaving out the Born charges' forces lowered it by 2 to 6%. VASP's force constants, with our own sum, gave 7% more in one cell. Twice the atoms moved GeSe₂'s by −1 ± 3%.", "cautions": ["Some of these results are doubtful; see the notes after them."], "at_300_k_w_per_m_k": 0.126, "its_standard_error_over_the_cells": 0.003, "by_cell_at_300_k_w_per_m_k": {"1": 0.13, "2": 0.126, "3": 0.121, "4": 0.125, "5": 0.117, "6": 0.135}, "thermal_diffusivity_at_300_k_mm2_per_s": 0.109, "by_temperature_w_per_m_k": {"100 K": 0.119, "150 K": 0.123, "200 K": 0.125, "250 K": 0.125, "300 K": 0.126, "400 K": 0.126, "500 K": 0.126, "600 K": 0.126}, "notes_on_the_results": {"cautions": ["In cell 3, some interpolated modes away from Γ are imaginary, and are left out.", "Cell 5: Its response to a field was very uneven, or off by over 10% by the program's estimate, so it was run again without the field."]}}, "minimum_thermal_conductivity": {"method": "Cahill and Pohl's formula, for comparison, with the speeds of sound from Voigt's averages of VASP's r²SCAN+rVV10 elastic constants. For those a learned potential proposed how the ions follow a strain.", "known_error": "It reads high. For about 35 chalcogenides, the value at 300 K was a median 1.3 times the measured one, and 1.1 to 2.1 for eight in ten. Such cells' Young's moduli average about 14% under the measured ones, so the speeds are probably a little low.", "longitudinal_and_transverse_speeds_km_per_s": [2.18, 1.19], "at_300_k_w_per_m_k": 0.24, "at_high_temperature_w_per_m_k": 0.24}, "thermodynamics": {"method": "Our harmonic sums over the same r²SCAN+rVV10 modes of our DFT code, at constant volume.", "known_error": "They weren't checked against measurements. They leave out anharmonicity, expansion, the glass transition and the configurational entropy.", "heat_capacity_j_per_g_k": {"100 K": 0.178, "150 K": 0.201, "200 K": 0.212, "250 K": 0.217, "300 K": 0.22, "400 K": 0.223, "500 K": 0.225, "600 K": 0.226}, "vibrational_entropy_at_300_k_j_per_k_and_mole_of_atoms": 47.2, "zero_point_energy_mev_per_atom": 20.7}, "vibrations": {"method": "Our sums over the same harmonic r²SCAN+rVV10 modes and Allen–Feldman diffusivities of our DFT code, with the cells pooled. A participation ratio is 1 where all atoms share a mode's energy equally.", "known_error": "They weren't checked against measurements. In four cells of various glasses, VASP's wavenumbers agreed within about 5 cm⁻¹ (root mean square). So small a cell describes the lowest band poorly, and overstates a localised mode's participation ratio.", "columns": ["per cent of the modes", "their mean diffusivity in mm²/s", "per cent of the conductivity at 300 K", "their mean participation ratio at Γ", "per cent of the infrared intensity at Γ, by the Born charges of cells 3 and 4"], "by_wavenumber_per_cm": {"0 to 20": [3.6, 0.427, 14.7, 0.33, 0.7], "20 to 40": [11.8, 0.253, 28.4, 0.46, 4.0], "40 to 60": [15.4, 0.176, 25.7, 0.45, 7.0], "60 to 80": [15.4, 0.126, 18.3, 0.44, 8.2], "80 to 100": [10.5, 0.072, 7.0, 0.33, 10.3], "100 to 120": [4.9, 0.03, 1.4, 0.16, 9.4], "120 to 140": [5.5, 0.024, 1.2, 0.14, 9.9], "140 to 160": [6.7, 0.02, 1.2, 0.13, 7.6], "160 to 180": [5.2, 0.012, 0.5, 0.08, 3.5], "180 to 200": [3.4, 0.005, 0.2, 0.05, 5.7], "200 to 220": [5.3, 0.011, 0.5, 0.07, 9.8], "220 to 240": [5.4, 0.013, 0.6, 0.08, 9.2], "240 to 260": [3.4, 0.006, 0.2, 0.07, 9.3], "260 to 280": [2.4, 0.005, 0.1, 0.06, 2.9], "280 to 300": [1.1, 0.001, 0.0, 0.04, 2.4]}}, "run_times": ["r²SCAN+rVV10 relaxation, perturbation theory and Allen–Feldman sums in our DFT code, 4 runs (100 atoms): 2,750 to 3,234 s each on 16 vCPUs (AMD EPYC).", "r²SCAN+rVV10 relaxation, perturbation theory with a field and Allen–Feldman sums in our DFT code, 3 runs (100 atoms): 3,243 to 4,174 s each on 16 vCPUs (AMD EPYC)."]}